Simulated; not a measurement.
{"formula": "Mo5B2P", "space_group": "I4/mcm", "property": "relaxed structure and formation energy", "method": {"name": "r²SCAN", "program": "dft", "known_error": "On alloys and other crystals with few anions or none in our tests, it missed measured formation enthalpies by 0.05 eV per atom and volumes by 1.5% on average. Its competing phases and elements may have used one too. Put on one zero, their energies agreed within 0.13 meV per atom in nine of ten, but about one magnetic run in fifty ended in another state."}, "notes": ["A learned potential took the relaxation's first steps, and DFT finished it. No distortion of lower symmetry was looked for, except any that an order of spins or orbitals brings, so the crystal may be unstable against one.", "The hull is built from a list of measured and predicted phases of these elements, in the same method. Most of those were relaxed by a learned potential and then loosely by DFT, which in a few left the potential's cell as it was.", "In our tests the cohesive energies of 22 transition metals missed by 0.4 eV per atom on average, and a compound carries its elements' errors in proportion.", "The states at the Fermi level are averaged over about 0.1 eV.", "A label such as Mo1 counts that element's sites, in the structure's order.", "Our list of phases has no other structure of this formula, so none was compared."], "structure": {"cell": {"a": 5.972, "c": 11.091}, "sites": [["Mo", "4c", 0, 0, 0], ["Mo", "16l", 0.1664, 0.6664, 0.14], ["B", "8h", 0.3818, 0.8818, 0], ["P", "4a", 0, 0, 0.25]], "relaxed_in": "r²SCAN", "before_relaxation": {"source": "a calculated one from the Materials Cloud three-dimensional crystals database, as copied in the data set Massive Atomic Diversity", "space_group": "I4/mcm", "cell": {"a": 5.945, "c": 11.016}, "sites": [["Mo", "4c", 0, 0, 0], ["Mo", "16l", 0.1658, 0.6658, 0.1405], ["B", "8h", 0.3808, 0.8808, 0], ["P", "4a", 0, 0, 0.25]]}}, "values": {"formation_energy_eV_per_atom": -0.44, "energy_above_hull_meV_per_atom": 0, "cohesive_energy_eV_per_atom": 5.93, "band_gap_eV": 0.0, "states_at_fermi_level_per_eV_per_atom": 0.61, "unenhanced_sommerfeld_coefficient_mJ_per_K2_per_mol_of_atoms": 1.43, "density_g_per_cm3": 8.94, "volume_Å3_per_atom": 12.36, "magnetic_order": "none", "dimensions_of_bonding": 3, "is_polar": false, "nearest_neighbours_Å": {"B–B": 2.0, "Mo–B": 2.32, "Mo–P": 2.54}, "neighbours": {"Mo1": "4 B at 2.39 Å, 8 Mo at 2.71 Å and 2 P at 2.77 Å [MoB₄P₂ octahedron]", "Mo2": "3 B (2 at 2.32 and 1 at 2.39 Å), 2 P at 2.54 Å and 11 Mo at 2.71 to 3.15 Å", "B": "1 B at 2.00 Å and 8 Mo (4 at 2.32 and 4 at 2.39 Å)", "P": "10 Mo (8 at 2.54 and 2 at 2.77 Å)"}, "lowest_mixture_of_other_formulas": [{"formula": "MoB", "space_group": "I4_1/amd", "share_of_atoms": 0.5, "formation_energy_eV_per_atom": -0.525, "structure_is_from": "the Materials Project"}, {"formula": "Mo3P", "space_group": "I-42m", "share_of_atoms": 0.5, "formation_energy_eV_per_atom": -0.357, "structure_is_from": "the Materials Project"}], "energy_above_that_mixture_meV_per_atom": 0}, "notes_on_the_results": {"notes": ["The formation energy is relative to bcc Mo, α-rhombohedral B and black P (measured enthalpies start from red P or else from white P, which lies higher).", "The relaxed crystal is itself among the listed phases, one built by analogy with a form of Cr₅B₂P.", "No lower state came from starting with parallel spins."]}, "run_times": {"relaxation_and_ground_state": ["r²SCAN single point, 5 runs (16 atoms): from 9 s (200 k-points, light settings) to 15 s (200 k-points, spin-polarised, light settings) on 4 vCPUs (AMD EPYC), summing to 64 s.", "r²SCAN relaxation, 2 runs (16 atoms): 8 s (432 k-points, 4 steps) and 10 s (200 k-points, 5 steps) on 16 vCPUs (AMD EPYC).", "r²SCAN single point with band energies (16 atoms, 245 k-points, bands at 105 k-points): 10 s on 16 vCPUs (AMD EPYC).", "Together these used 12 vCPU-minutes."]}}